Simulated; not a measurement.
{"formula": "Pd6AuSb", "space_group": "P-6m2", "property": "electric field gradients and quadrupole couplings", "method": {"name": "r²SCAN", "program": "our DFT code", "known_error": "These runs use's own PAW data, which differ from the ground state's."}, "notes": ["The gradients are for atoms at rest. Vzz is the tensor's principal value of largest size. A coupling is the size of eQVzz/h, for the isotope's tabulated quadrupole moment Q (Stone, IAEA, INDC(NDS)-0833, 2021). A site's number counts its element's sites in the structure's order.", "Spin–orbit coupling is left out, which can move the gradients at and beside Au and Sb. In our tests it moved some heavy elements' by next to nothing, and Bi's in Bi₂Se₃ by over half."], "caution": "Some of these results are doubtful; see the notes after them.", "structure": {"cell": {"a": 5.632, "c": 4.618}, "sites": [["Pd", "3j", 0.5004, 0.4996, 0], ["Pd", "3k", 0.8333, 0.1667, 0.5], ["Au", "1a", 0, 0, 0], ["Sb", "1d", "1/3", "2/3", 0.5]], "relaxed_in": "r²SCAN", "starting_structure": "a calculated one from the Alexandria database"}, "values": {"sites": {"Pd1": {"Vzz_1e21_V_per_m2": 3.47, "asymmetry": 0.84, "isotope": "105Pd", "quadrupole_coupling_size_MHz": 55.4, "highest_NQR_line_MHz": 15.0}, "Pd2": {"Vzz_1e21_V_per_m2": 6.74, "asymmetry": 0.25, "isotope": "105Pd", "quadrupole_coupling_size_MHz": 108, "highest_NQR_line_MHz": 31.9}, "Au": {"Vzz_1e21_V_per_m2": 2.64, "asymmetry": 0.0, "Vzz_axis": "along c", "isotope": "197Au", "quadrupole_coupling_size_MHz": 34.9, "highest_NQR_line_MHz": 17.4}, "Sb": {"Vzz_1e21_V_per_m2": -1.46, "asymmetry": 0.0, "isotope": "121Sb", "quadrupole_coupling_size_MHz": 19.2, "highest_NQR_line_MHz": 5.76}}}, "ground_state": {"method": "r²SCAN", "program": "our DFT code", "energy_above_hull_meV_per_atom": 11, "magnetic_order": "none"}, "notes_on_the_results": {"notes": ["By Löwdin's projections in our DFT code, Au's d orbitals hold 9.73 electrons, and dxy + dx²−y² − (dxz + dyz)/2 − dz² is 0.00, with z along the axis of Vzz. These counts move charge from anions to cations, so they compare only between sites with like neighbours, and to about 0.03 electron. A positive imbalance makes Vzz more positive, but uneven p orbitals, which aren't counted, often outweigh it.", "The gradient at Pd1 and Pd2 is what is left of large parts that cancel. In our repeats of gradients over 0.3 × 10²¹ V/m² that passed our other checks, our DFT code's and VASP's sizes differed by over a quarter at 3 of 36 sites of Pd.", "The gradient at Au is less sure than the known error says. Those of linear gold(I) were 11 to 38% too small, and those of square-planar gold(III) up to 1.9 mm/s off, most of all where the measured one is near zero.", "At Pd1, Pd2 and Sb, a coarser mesh of k-points may change the gradient by up to a quarter, or by 0.04 × 10²¹ V/m² where it is small.", "Where the asymmetry is near 1, Vzz's sign and axis say little."]}, "run_times": {"this_property": ["Our DFT code, r²SCAN single point with electric field gradients (8 atoms, 4,050 k-points): 83 s on 4 vCPUs (Intel Xeon).", "Our DFT code, r²SCAN single point with electric field gradients on a coarser k-mesh as a check (8 atoms, 2,016 k-points): 60 s on 4 vCPUs (Intel Xeon).", "Our DFT code, r²SCAN single point (8 atoms, 891 k-points): 30 s on 4 vCPUs (AMD EPYC).", "Together these used 12 vCPU-minutes."]}}